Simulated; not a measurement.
{"formula": "Sr2CuIn8", "space_group": "P4/mmm", "property": "electric field gradients and quadrupole couplings", "method": {"name": "r²SCAN", "program": "dft", "known_error": "In our tests on 74 crystals, 83 quadrupole couplings of various elements lay typically 10% from the measured ones, and within 25% four times in five, though small ones can be far off."}, "notes": ["The gradients are for atoms at rest. Vzz is the tensor's principal value of largest size. A coupling is the size of eQVzz/h, for the isotope's tabulated quadrupole moment Q (Stone, IAEA, INDC(NDS)-0833, 2021). A site's number counts its element's sites in the structure's order.", "Spin–orbit coupling is left out, which can move the gradients at and beside In. In our tests it moved some heavy elements' by next to nothing, and Bi's in Bi₂Se₃ by over half."], "caution": "Some of these results are doubtful; see the notes after them.", "values": {"sites": {"Sr": {"Vzz_1e21_V_per_m2": 1.06, "asymmetry": 0.0, "isotope": "87Sr", "quadrupole_coupling_size_MHz": 7.83, "highest_NQR_line_MHz": 1.3}, "Cu": {"Vzz_1e21_V_per_m2": -0.68, "asymmetry": 0.0, "Vzz_axis": "along c", "isotope": "63Cu", "quadrupole_coupling_size_MHz": 3.61, "highest_NQR_line_MHz": 1.8}, "In1": {"Vzz_1e21_V_per_m2": 7.84, "asymmetry": 0.5, "isotope": "115In", "quadrupole_coupling_size_MHz": 146, "highest_NQR_line_MHz": 23.9}, "In2": {"Vzz_1e21_V_per_m2": 7.48, "asymmetry": 0.0, "isotope": "115In", "quadrupole_coupling_size_MHz": 140, "highest_NQR_line_MHz": 23.3}, "In3": {"Vzz_1e21_V_per_m2": 11.3, "asymmetry": 0.11, "isotope": "115In", "quadrupole_coupling_size_MHz": 211, "highest_NQR_line_MHz": 35.1}}}, "structure": {"cell": {"a": 4.788, "c": 12.459}, "sites": [["Sr", "2g", 0, 0, 0.3063], ["Cu", "1a", 0, 0, 0], ["In", "2e", 0, 0.5, 0.5], ["In", "2h", 0.5, 0.5, 0.2966], ["In", "4i", 0, 0.5, 0.1189]], "relaxed_in": "r²SCAN", "starting_structure": "a guess, made by putting other elements into a known structure and scaling its cell"}, "ground_state": {"method": "r²SCAN", "program": "dft", "energy_above_hull_meV_per_atom": 79, "magnetic_order": "none"}, "notes_on_the_results": {"notes": ["At Cu, a coarser mesh of k-points changes the gradient by 7%.", "By Löwdin's projections, Cu's d orbitals hold 9.73 electrons, and dxy + dx²−y² − (dxz + dyz)/2 − dz² is −0.01, with z along the axis of Vzz. These counts move charge from anions to cations, so they compare only between sites with like neighbours, and to about 0.03 electron. A positive imbalance makes Vzz more positive, but uneven p orbitals, which aren't counted, often outweigh it.", "At Sr, In1, In2 and In3, a coarser mesh of k-points may change the gradient by up to a quarter, or by 0.04 × 10²¹ V/m² where it is small."]}, "run_times": {"this_property": ["r²SCAN single point with electric field gradients (11 atoms, 845 k-points): 14 s on 16 vCPUs (AMD EPYC).", "r²SCAN single point with electric field gradients (11 atoms, 324 k-points): 27 s on 4 vCPUs (AMD EPYC).", "r²SCAN single point (11 atoms, 324 k-points): 31 s on 4 vCPUs (AMD EPYC).", "Together these used 7.6 vCPU-minutes."]}}